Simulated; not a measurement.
{"formula": "Sb2Te3", "space_group": "R-3m", "property": "point defect", "of": {"defect": "Sb on Te's site", "site": ["Te", "6c", 0, 0, 0.2148]}, "method": {"name": "HSE06 supercell at one k-point, with the atoms relaxed from where r²SCAN+rVV10 left them after a search in PBEsol, and corrected for its size, with r²SCAN+rVV10's changes of energy in a larger supercell of 95 atoms", "program": "VASP 6.6.1, with our DFT code for the band gap and the permittivities, and pydefect 0.10.1 for the correction", "known_error": "This sort of defect wasn't checked systematically, but donors' levels deeper than 0.1 eV were 0.3 eV from measured ones on average, and anion vacancies' 0.5 eV; those tests had no larger supercell and no relaxation in the hybrid."}, "notes": ["Only the nearest neighbours are listed, so longer bonds may be left out. An element's sites are numbered in the order in which the structure lists them.", "A shallow level's depth isn't the hybrid's own, since the model takes its mass and permittivity from the study in r²SCAN.", "The remaining notes are on the crystal's structure and ground state.", "The ground state's two gaps alone don't show whether spin–orbit coupling has inverted the bands.", "Without spin–orbit coupling, a narrow gap in r²SCAN+rVV10 of a compound of Sb, Te, Hg or Tl can be too wide as well as too narrow.", "With spin–orbit coupling a gap in r²SCAN+rVV10 is usually too narrow, unless the bands are inverted, so it needn't be nearer the real one than the gap without."], "caution": "Some of these results are doubtful; see the notes after them.", "structure": {"cell": {"a": 4.284, "c": 30.999}, "sites": [["Sb", "6c", 0, 0, 0.3971], ["Te", "3a", 0, 0, 0], ["Te", "6c", 0, 0, 0.2148]], "relaxed_in": "r²SCAN+rVV10", "starting_structure": "a measured one from the Crystallography Open Database"}, "values": {"host_band_gap_eV": 0.45, "stable_charges": [0, -1], "transition_levels": [{"charges": "0/-1", "above_valence_band_eV": 0.0, "below_conduction_band_eV": 0.45, "kind": "shallow acceptor"}]}, "ground_state": {"method": "r²SCAN+rVV10", "program": "our DFT code", "energy_above_hull_meV_per_atom": 0, "magnetic_order": "none"}, "notes_on_the_results": {"notes": ["Charges from +1 to −1 were calculated, in a supercell of 50 atoms whose images lie 11.3 Å apart. There, at one mean-value k-point, away from Γ, VASP relaxed 16 defect structures with PBEsol, and then, with r²SCAN+rVV10, the best at each charge that the defect held. A relaxation stops, often at its first step in the second functional, once it is predicted to gain under 4 meV more in the first or 8 meV in the second, and that gain is counted. One that runs out of steps may have up to 50 meV left. The size correction (after Kumagai and Oba) uses a static permittivity of 26 to over 200 by axis, from our DFT code's perturbation theory with r²SCAN. That functional gives this crystal a direct gap of only 0.31 eV, so the permittivity is a rough one, from a coarse k-mesh that avoids the points of high symmetry. Each of two sites of Te had its own search through the charges. The numbers here are for the site Te2, on which the defect costs least in r²SCAN+rVV10, to within 0.05 eV, at a charge of −1.", "VASP then relaxed the perfect cell and two of the defect's structures in HSE06, on the same lattice but without dispersion forces. The perfect cell's atoms moved by up to 0.06 Å, which gained 0.09 eV, and the defect's structures were given the same moves beforehand. The valence-band top is the perfect cell's highest level, moved by r²SCAN's step from its k-point to the true top. The gap of 0.45 eV is HSE06's by our DFT code on r²SCAN's structure, plus the 0.01 eV by which relaxing widened it at the cell's k-point. These values leave out spin–orbit coupling, which narrows the ground state's gap by 0.20 eV.", "With r²SCAN+rVV10, VASP also relaxed the states that are stable or nearly so in a larger supercell, of 95 atoms whose images lie 14.9 Å apart, and corrected them likewise. That changed their energies by +0.04 eV at −1. HSE06 wasn't run in that cell, and its energies at those charges are given the same changes.", "As the Fermi level rises through the gap, the defect's charge goes from 0 to −1. (0/−1) is shallow: no deeper state of its hole was found, and a hydrogen-like model with a calculated band mass of 0.14 free-electron masses binds it by under 0.01 eV. No positive state was found to be stable in the gap.", "Counting from the valence-band top, the study from r²SCAN+rVV10's energies, in HSE06's gap of 0.44 eV on r²SCAN's structure, has (0/−1) shallow, under 0.01 eV from the valence-band top by a hydrogen-like model.", "At a charge of −1, it has 3 Sb at 2.90 to 2.94 Å, where Te had 3 Sb at 2.98 Å.", "In HSE06 some of the charge is in a band at a charge of 0, so that state is left out.", "The defect's own relaxation in HSE06 gained 0.01 eV at −1.", "The levels on the other site are only for information, and are from r²SCAN+rVV10's energies in the first supercell, counted from HSE06's valence-band top. On Te1 it costs 0.19 eV more in mid-gap, and has (0/−1) shallow, under 0.01 eV from the valence-band top by a hydrogen-like model.", "These further numbers aren't settled. A state at a charge of 0 isn't counted, since some of the charge is in a band. If it is counted, then by HSE06's own states, at 0 and −1, (0/−1) lies 0.07 eV inside the valence band. The energy of so spread a hole depends on the cell. At its one k-point, the perfect crystal's highest filled level lies 0.29 eV below the valence-band top, and the hole gains up to 0.08 eV by exchange with itself.", "The remaining notes are on the crystal's structure and ground state.", "Learned potentials relaxed some other structures of this formula and put them higher, and DFT didn't calculate them, so one may still be lower."]}, "run_times": {"this_property": ["Our DFT code, r²SCAN single point, 2 runs (5 atoms): 3 s (64 k-points) and 5 s (338 k-points) on 4 vCPUs (AMD EPYC 9R45).", "Our DFT code, r²SCAN single point with band energies (5 atoms, 169 k-points, bands at 88 k-points): 3 s on 16 vCPUs (Intel Xeon).", "Our DFT code, r²SCAN single point with band energies, 4 runs (5 atoms): from 3 s (121 k-points, bands at 4 k-points) to 5 s (169 k-points, bands at 23 k-points) on 4 vCPUs, summing to 16 s.", "Our DFT code, HSE06 single point with band energies (5 atoms, 100 k-points, bands at 8 k-points): 64 s on 16 vCPUs (AMD EPYC).", "Our DFT code, r²SCAN DFPT permittivity and Born charges with their ground state (5 atoms, 50 k-points): 73 s on 4 vCPUs (AMD EPYC).", "Our DFT code, r²SCAN DFPT Γ-point phonons with their ground state (5 atoms, 50 k-points): 2.5 min on 4 vCPUs (AMD EPYC).", "pydefect, finite-size charge corrections, 16 runs: 2 to 4 s each on 4 vCPUs, summing to 44 s.", "Its runs, timed or not, include those on the perfect crystal, and the semilocal search for the defect's structures."]}}